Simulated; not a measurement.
{"formula": "TiFePt14", "space_group": "P4/mmm", "property": "plasma frequency and Fermi velocity", "method": {"name": "r²SCAN", "program": "The DFT code and BoltzTraP2 26.3.1", "known_error": "In our tests on 28 metals, its plasma frequencies missed the measured ones by 13% in the median and were mostly too high, most of all in the magnets Fe and FeSn, at 1.7 and 2.6 times the measured."}, "notes": ["BoltzTraP2 interpolated the bands from 3888 irreducible k-points. The sums over the Fermi surface are at 300 K, without spin–orbit coupling. The plasma frequency is Drude's, unscreened. All electrons are taken to have one mean free path λ, which isn't calculated. Correlations that make electrons heavier are left out.", "These are the figures of the magnetic order that is given, and can change much with that order.", "The remaining notes are on the crystal's structure and ground state.", "r²SCAN puts the magnetic metals Cr, Fe and Co too low in energy beside many of their compounds, so one that has been made can seem unstable, most of all where that element is among its competing phases.", "r²SCAN can give a metal moments that are too large, or that the real one lacks, and can choose the wrong order."], "caution": "The crystal's structure or ground state is in some doubt; see the notes after the results.", "structure": {"cell": {"a": 5.532, "c": 7.886}, "sites": [["Ti", "1a", 0, 0, 0], ["Fe", "1c", 0.5, 0.5, 0], ["Pt", "1b", 0, 0, 0.5], ["Pt", "1d", 0.5, 0.5, 0.5], ["Pt", "2e", 0, 0.5, 0.5], ["Pt", "2f", 0, 0.5, 0], ["Pt", "8r", 0.2499, 0.2499, 0.2411]], "relaxed_in": "r²SCAN", "starting_structure": "a calculated one from the Alexandria database"}, "values": {"plasma_frequency_eV": 4.7, "rms_fermi_velocity_1e5_m_per_s": 3.5, "resistivity_times_mean_free_path_1e-16_ohm_m2": 9.12, "lowest_plasma_frequency_eV": 4.12, "highest_plasma_frequency_eV": 4.96, "resistivity_times_mean_free_path_along_best_axis_1e-16_ohm_m2": 8.65, "resistivity_times_mean_free_path_along_worst_axis_1e-16_ohm_m2": 10.3, "spin_polarisation_of_current_percent": -3}, "ground_state": {"method": "r²SCAN", "program": "dft", "energy_above_hull_meV_per_atom": 37, "magnetic_order": "ferromagnetic", "kind_of_order_is_decided_in_this_method": false}, "notes_on_the_results": {"notes": ["The plasma frequency is 4.96 eV in the ab plane and 4.12 along c, with a root mean square of 4.70.", "The resistivity times λ is 8.65 × 10⁻¹⁶ Ω m² in the ab plane and 10.3 along c, with a harmonic mean of 9.12.", "The mean plasma frequency is 3.27 eV for the majority spin and 3.37 eV for the minority spin, which add in squares. In these sums the two spins have 0.51 and 0.53 states per eV and atom, with root-mean-square velocities of 3.49 and 3.51 × 10⁵ m/s. With one relaxation time, the current's spin polarisation is 3%, in favour of the minority spin.", "The remaining notes are on the crystal's structure and ground state.", "The magnetic order is undecided, since the lowest states are too close to rank with confidence."]}, "run_times": {"this_property": ["r²SCAN single point with band energies, 34 runs (16 atoms, 864 k-points, spin-polarised): from 38 s (bands at 40 k-points) to 2.8 min (bands at 160 k-points) on 16 vCPUs, summing to 50 min.", "BoltzTraP2, band interpolation and Boltzmann transport, 5 runs (16 atoms, 32 bands): from 6 s (40 irreducible k-points) to 28 s (1,443 irreducible k-points) on 4 vCPUs (AMD EPYC), summing to 68 s.", "BoltzTraP2, band interpolation and Boltzmann transport (16 atoms, 32 bands, 3,888 irreducible k-points): 1.8 min on 32 vCPUs (AMD EPYC).", "Together these used 14 vCPU-hours."]}}